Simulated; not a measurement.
{"film": "amorphous SiBCN with 8% H", "guest": "Na", "charge": "+1", "method": "Plane-wave PAW DFT in our DFT code, at Γ, in fixed periodic cells with one added atom of the guest. Many starts were proposed by a learned potential, and r²SCAN found every structure here, with a cutoff of 330 eV, coarse grids and a held total spin. Energies are single points at those structures, with a free spin and the program's search for lower electronic states, in r²SCAN, r²SCAN+rVV10 and PBEsol at 570 eV, and in HSE06 and DD-PBE0 at 510 eV. (The cutoffs are smooth, and the program's warnings quote their upper ends, 10% higher.) Another method may prefer another site, spin or path than r²SCAN's. DD-PBE0 is PBE0 with 1/ε∞ of exact exchange, here 0.27. A full shell with a wide gap was tested for a magnetic state only in r²SCAN. There is no spin–orbit coupling, and no thermal or zero-point term. A cell's highest filled and lowest empty Kohn–Sham levels are given where they lie at the guest, shifted for its images, which can put them outside the gap.", "cells": "The film is modelled by 5 periodic cells, with no surface, which were chosen from 12 for a low energy and a wide gap. Each was built from chosen groups, with no dangling bond, by Wooten, Winer and Weaire's bond switching on our own rough springs, at a chosen 2.3 g/cm³, so its chemistry is assumed, and a deposited film has more defects. The learned potential PET-MAD-S 1.6 then relaxed each, with or without a brief anneal, and kept whichever of 20 or more local disturbances lowered it, and r²SCAN+rVV10 relaxed it to zero stress. This record uses 3 of them. Once relaxed, the first has a threefold Si, a twofold B and two threefold C, and the second a twofold N.", "check_against_measurements": "This film and charge haven't been checked. In the method's main check, which it missed, singly charged ions' barriers in SiO₂ and As₂Se₃ were about a quarter too low. Six looser comparisons were from 56% too low to 31% too high, and four disputed or doubtful measurements were missed by factors of 2 to 9.", "known_errors": "Cells' barriers scatter by a median 21% of their mean. A missed chain leaves a barrier too high, and a missed site too low. Searched twice as hard from another seed, 11 barriers under 2.8 eV moved by a mean of 7% (37% at worst). Higher ones are usually too high: 11 moved by a mean of 12% (39% at worst), mostly downwards. The RPA, at r²SCAN's structures, differed from 113 full shells' barriers by a mean of 4%, and VASP's r²SCAN from 14 barriers by 1%. In cells four times as large, 9 barriers at charge +1 moved by a mean of 1.4%, and 3 other saddles weren't found again. Real films have rarer and deeper traps, and other defects, than a few small cells do.", "film_alone": {"atoms_in_a_cell": {"Si": 28, "B": 24, "N": 54, "C": 8, "H": 10}, "density_g_per_cm3": 2.4, "r²SCAN_permittivity_at_Γ_as_a_median_of_three_cells": {"static": 6.78, "optical": 3.76}, "gap_at_Γ_eV": {"r²SCAN": 2.57, "r²SCAN+rVV10": 2.55, "PBEsol": 2.1, "HSE06": 3.32, "DD-PBE0": 4.23}, "flaws_summed_over_these_cells": {"Si with 3 bonds": 1, "Si with 5 bonds": 1, "B with 2 bonds": 1, "N with 4 bonds": 4, "C with 3 bonds": 2, "N with 2 bonds": 1, "B with 4 bonds": 2}}, "definitions": "A cell's barrier is the highest top on the lowest chain of hops found that takes the guest from its lowest site to a site at least 10 Å away, and counts from the lowest site. The search, in r²SCAN, pulled the guest from the low sites in many directions, ran elastic bands between some of them, converged the saddles that mattered, and relaxed to both sides of each. The other methods were run only at the first site and r²SCAN's one or two highest tops, so they can miss their own highest. It's that atom's own barrier, with no field and no other defect. The charge is the whole cell's, and the barrier has no correction for its images. The film's strain energy is that of its atoms as they stand, with the guest taken away, over the untouched film. Its lasting change compares the last site with the first, each emptied and relaxed. Two of the film's atoms count as bonded up to 0.33 Å over their covalent radii's sum, unless both are Si, Ge, B or P and they share two or more N, O or C neighbours. A bond is listed as broken or made only if their distance also changes by over 0.5 Å, and a metal's contacts with metals, Si or Ge aren't listed.", "this_charge's_mean_energy_over_the_stablest_at_mid-gap_eV": {"r²SCAN": 0.0, "HSE06": 0.0}, "mean_barrier_eV": {"r²SCAN": 0.99, "r²SCAN+rVV10": 0.99, "PBEsol": 0.97, "HSE06": 1.01, "DD-PBE0": 1.02}, "methods_spread_percent_of_r²SCAN's": 5, "methods_agree_on_the_cells'_order": true, "rates": {"about": "log₁₀ of the rate a second of such a move, from each method's mean barrier, with an assumed prefactor of 10¹³ a second, no field, and the film and the charge unchanged. An error of 0.2 eV is 1.5 powers of ten at 400 °C.", "100 °C": {"r²SCAN": -0.4, "r²SCAN+rVV10": -0.4, "PBEsol": -0.1, "HSE06": -0.6, "DD-PBE0": -0.8, "r²SCAN's_slowest_and_fastest_cells": [-6.6, 3.3]}, "400 °C": {"r²SCAN": 5.6, "r²SCAN+rVV10": 5.6, "PBEsol": 5.7, "HSE06": 5.4, "DD-PBE0": 5.4, "r²SCAN's_slowest_and_fastest_cells": [2.2, 7.6]}}, "by_cell": {"cell 1": {"search": "122 pulls and 6 bands met 21 sites and 10 converged saddles, in 4,506 force calls, of which the last 3,657 gained little or nothing.", "barrier_eV": {"r²SCAN": 0.81, "r²SCAN+rVV10": 0.81, "PBEsol": 0.74, "HSE06": 0.8, "DD-PBE0": 0.81, "RPA on r²SCAN's orbitals, at Γ only, with a screening cutoff of 400 eV": 0.8}, "r²SCAN": {"lowest_site": {"film's_bonds_changed": {"made": {"B–N": 1}}, "neighbours_Å": "H 2.45, C 2.69, N 2.77, N 2.80, B 2.82, N 2.94, Si 2.98", "guest's_Bader_charge_e": 0.89, "cell's_moment_μB": 0, "film's_strain_energy_eV": 0.25, "atoms_within_3.6_Å_of_the_guest_xyz": "H -2.26 -0.59 0.75; N -2.38 0.34 1.14; C 1.76 -1.41 1.48; N 0.64 0.59 -2.63; N 2.36 -1.00 -1.14; B 2.60 -1.05 0.31; N 2.31 1.72 -0.54; Si 2.22 0.56 -1.91; N -2.45 1.27 -1.18; B -2.79 1.38 0.28; Si -2.81 -0.22 -2.16"}, "highest_top": {"distance_from_the_lowest_site_Å": 5.2, "film's_bonds_changed_since_then": "none", "neighbours_Å": "N 2.54", "guest's_Bader_charge_e": 0.93, "cell's_moment_μB": 0, "film's_strain_energy_eV": 0.39, "atoms_within_3.6_Å_of_the_guest_xyz": "N 0.56 2.11 -1.29; H -0.35 2.04 -1.75; B 1.62 1.32 -1.94; H 0.08 0.30 -2.84; N 1.07 0.14 -2.71; N -3.15 -0.35 0.60; N 2.85 -1.08 1.29; H 2.53 -0.67 2.18; H -0.92 1.04 3.14"}, "hops": [{"top_eV": 0.77, "neighbours_at_the_top_Å": "N 2.57, N 2.77, N 2.86", "next_site_eV": 0.62, "neighbours_there_Å": "N 2.43, N 2.56, N 2.79", "guest_moves_Å": 4.7, "film's_largest_move_Å": 1.4}, {"top_eV": 0.81, "neighbours_at_the_top_Å": "N 2.54", "next_site_eV": 0.38, "neighbours_there_Å": "N 2.50, N 2.50, N 2.63, N 2.85", "guest_moves_Å": 3.4, "film's_largest_move_Å": 1.5}, {"top_eV": 0.7, "neighbours_at_the_top_Å": "H 2.40, N 2.59, N 2.64", "next_site_eV": 0.0, "neighbours_there_Å": "H 2.45, C 2.69, N 2.77, N 2.80, B 2.82, N 2.94, Si 2.98", "guest_moves_Å": 5.9, "film's_largest_move_Å": 0.6, "lesser_sites_passed": 1}], "film's_bonds_changed_at_the_end": "none", "lasting_change_in_the_film_eV": 0.0}}, "cell 2": {"search": "217 pulls and 9 bands met 60 sites and 11 converged saddles, in 8,571 force calls, of which the last 3,819 gained little or nothing.", "barrier_eV": {"r²SCAN": 1.45, "r²SCAN+rVV10": 1.45, "PBEsol": 1.46, "HSE06": 1.49, "DD-PBE0": 1.5}, "r²SCAN": {"lowest_site": {"film's_bonds_changed": {"broken": {"Si–N": 1, "B–C": 1, "B–N": 1}, "made": {"B–N": 3}}, "neighbours_Å": "N 2.44, N 2.46, N 2.56, N 2.60, N 2.62", "guest's_Bader_charge_e": 0.88, "cell's_moment_μB": 0, "film's_strain_energy_eV": -1.69, "atoms_within_3.6_Å_of_the_guest_xyz": "N 1.07 1.52 1.59; N -1.96 1.35 0.63; H -1.66 1.87 -0.19; N -0.05 0.04 -2.55; N 0.97 -2.06 -1.26; N 2.34 1.08 -0.48; B 2.37 1.37 0.92; B 0.42 2.72 1.09; Si -0.25 -1.70 -2.55; B 2.28 -1.41 -1.51; H -0.84 0.51 -3.00; N 0.79 -2.46 1.92; Si 1.07 -3.08 0.23; B -1.84 2.13 1.85; Si 1.00 0.77 3.16; N -0.09 -0.64 3.37; N -2.59 -2.29 0.50"}, "highest_top": {"distance_from_the_lowest_site_Å": 7.4, "film's_bonds_changed_since_then": "none", "neighbours_Å": "H 2.23, H 2.38, N 2.42", "guest's_Bader_charge_e": 0.89, "cell's_moment_μB": 0, "film's_strain_energy_eV": -1.35, "atoms_within_3.6_Å_of_the_guest_xyz": "H -0.52 2.01 0.82; H -0.59 -2.21 -0.67; N -1.60 -0.85 1.61; N 0.42 -2.34 -0.59; N -0.30 1.88 1.81; H 2.76 -0.57 -0.30; Si 1.29 -1.70 -1.90; Si -1.28 0.57 2.58; N 0.43 -0.55 -2.94; N 2.69 -0.91 -1.25; Si -0.72 -2.26 2.44; Si 0.37 1.16 -3.33; N -1.35 1.74 -2.83"}, "hops": [{"top_eV": 0.78, "neighbours_at_the_top_Å": "H 2.13, N 2.34, N 2.61, N 2.68", "next_site_eV": 0.14, "neighbours_there_Å": "N 2.44, N 2.68, N 2.73, N 2.96", "guest_moves_Å": 6.6, "film's_largest_move_Å": 1.5, "lesser_sites_passed": 1}, {"top_eV": 0.97, "neighbours_at_the_top_Å": "C 2.75, N 2.91, B 2.95, N 2.96", "next_site_eV": 0.29, "neighbours_there_Å": "N 2.34, N 2.47, N 2.47, N 2.74", "guest_moves_Å": 4.6, "film's_largest_move_Å": 1.3, "lesser_sites_passed": 2}, {"top_eV": 0.94, "neighbours_at_the_top_Å": "N 2.49, N 2.73, N 2.88", "next_site_eV": 0.11, "neighbours_there_Å": "N 2.43, N 2.67, N 2.73, N 2.96", "guest_moves_Å": 4.6, "film's_largest_move_Å": 1.3, "lesser_sites_passed": 1}, {"top_eV": 0.73, "neighbours_at_the_top_Å": "N 2.42, N 2.82", "next_site_eV": 0.02, "neighbours_there_Å": "N 2.54, N 2.59, N 2.62, N 2.70", "guest_moves_Å": 5.4, "film's_largest_move_Å": 0.7, "lesser_sites_passed": 1}, {"top_eV": 1.45, "neighbours_at_the_top_Å": "H 2.23, H 2.38, N 2.42", "next_site_eV": 0.97, "neighbours_there_Å": "H 2.45, N 2.52, N 2.76", "guest_moves_Å": 5.1, "film's_largest_move_Å": 1.2}, {"top_eV": 1.13, "top_is": "a site with next to no barrier beside it", "neighbours_at_the_top_Å": "H 2.46, N 2.58, B 2.86, N 2.91, N 2.92", "next_site_eV": 0.11, "neighbours_there_Å": "N 2.43, N 2.67, N 2.73, N 2.96", "guest_moves_Å": 4.7, "film's_largest_move_Å": 1.2, "lesser_sites_passed": 1}], "film's_bonds_changed_at_the_end": "none", "lasting_change_in_the_film_eV": -0.07}}, "cell 3": {"search": "111 pulls and 7 bands met 22 sites and 15 converged saddles, in 4,291 force calls, of which the last 3,627 gained little or nothing.", "barrier_eV": {"r²SCAN": 0.72, "r²SCAN+rVV10": 0.71, "PBEsol": 0.71, "HSE06": 0.74, "DD-PBE0": 0.75}, "r²SCAN": {"lowest_site": {"film's_bonds_changed": "none", "neighbours_Å": "N 2.35, N 2.48, N 2.58, N 2.60, N 2.63", "guest's_Bader_charge_e": 0.89, "cell's_moment_μB": 0, "film's_strain_energy_eV": 0.71, "atoms_within_3.6_Å_of_the_guest_xyz": "N -1.42 0.62 1.77; H -1.01 -0.21 2.21; N 1.53 1.95 0.13; N -2.46 -0.48 -0.60; H 1.15 2.19 -0.78; N 2.49 -0.74 0.17; N -1.09 -2.39 0.04; B -1.89 -1.72 -0.98; B -2.67 0.14 1.00; B 0.20 -3.04 -0.19; B 2.21 -1.79 1.24; Si 2.99 1.02 -0.02; C 1.20 -3.02 1.08; Si -0.99 1.97 2.80"}, "highest_top": {"distance_from_the_lowest_site_Å": 5.7, "film's_bonds_changed_since_then": "none", "neighbours_Å": "H 2.57, B 2.78, N 2.79", "guest's_Bader_charge_e": 0.93, "cell's_moment_μB": 0, "film's_strain_energy_eV": 0.43, "atoms_within_3.6_Å_of_the_guest_xyz": "H 0.17 1.41 -2.14; H 1.10 -1.57 1.77; N 1.46 -2.08 0.98; B 2.40 -1.39 0.13; N 2.76 0.01 0.40; N 0.13 2.40 -1.92; N -1.51 -3.07 -0.28"}, "hops": [{"top_eV": 0.57, "neighbours_at_the_top_Å": "H 2.02, B 2.45, N 2.53, N 2.59, N 2.78", "next_site_eV": 0.05, "neighbours_there_Å": "N 2.28, N 2.40, N 2.57, C 2.63, B 2.67", "guest_moves_Å": 2.3, "film's_largest_move_Å": 1.9}, {"top_eV": 0.62, "neighbours_at_the_top_Å": "B 2.61, N 2.63, N 2.65, N 2.82", "next_site_eV": 0.23, "neighbours_there_Å": "H 2.43, N 2.43, N 2.76", "guest_moves_Å": 4.8, "film's_largest_move_Å": 1.6}, {"top_eV": 0.72, "neighbours_at_the_top_Å": "H 2.57, B 2.78, N 2.79", "next_site_eV": 0.21, "neighbours_there_Å": "N 2.56, N 2.70, N 2.73, N 2.76", "guest_moves_Å": 5.9, "film's_largest_move_Å": 0.4, "lesser_sites_passed": 1}, {"top_eV": 0.39, "neighbours_at_the_top_Å": "H 2.45, N 2.46", "next_site_eV": 0.01, "neighbours_there_Å": "H 2.28, N 2.46, N 2.62, N 2.68", "guest_moves_Å": 3.1, "film's_largest_move_Å": 0.6}], "film's_bonds_changed_at_the_end": "none", "lasting_change_in_the_film_eV": 0.0}}}, "doubts": ["Some of these results are doubtful; see the notes after them."], "notes_on_the_results": {"doubts": ["At the lowest site in cell 1, the guest binds to or undoes a flaw of the cell's own (B with 2 bonds, C with 3 bonds), which may hold some of the charge, and may be rarer in a real film.", "At the lowest site in cell 2, the guest binds to or undoes a flaw of the cell's own (N with 2 bonds), which may hold some of the charge, and may be rarer in a real film."]}, "run_times": ["further relaxations at one charge, in r²SCAN at the searches' cutoff, in our DFT code, 3 runs (125 atoms): 850 to 926 s each on 8 vCPUs (AMD EPYC).", "a stretch of the search for hops, in r²SCAN at the searches' cutoff, in our DFT code, 7 runs (125 atoms): 1,310 to 7,531 s each on 8 vCPUs (AMD EPYC, Intel Xeon).", "single points in r²SCAN, with the search for lower states, in our DFT code, 10 runs (124 to 125 atoms): 81 to 423 s each on 8 vCPUs (AMD EPYC, Intel Xeon).", "single points in r²SCAN, then r²SCAN+rVV10, then PBEsol, with the search for lower states, in our DFT code, 8 runs (125 atoms): 61 to 191 s each on 8 vCPUs (AMD EPYC, Intel Xeon).", "single points in HSE06, then DD-PBE0, with the search for lower states, in our DFT code, 8 runs (125 atoms): 14 to 22 s each on one H200.", "relaxations of the film with the guest taken out, in r²SCAN at the searches' cutoff, in our DFT code, 3 runs (124 atoms): 168 to 413 s each on 4 vCPUs (AMD EPYC).", "single point with r²SCAN, then the RPA, in our DFT code, 3 runs (125 atoms): 34 to 48 s each on one H200.", "bands that could complete a lower chain, in r²SCAN at the searches' cutoff, in our DFT code (125 atoms): 19 s on one H100."]}